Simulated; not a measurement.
{"formula": "HgCdO2", "space_group": "R-3m", "property": "surface energy and band edges", "of": {"face": "(0 1 -1 2)", "termination": "O, with HgCd at 0.61 Å beneath it as cut"}, "method": {"name": "r²SCAN on a slab, with HSE06 for the band edges that are marked so", "program": "dft", "known_error": "In our tests on ten faces, ionisation energies were on average 0.4 eV off in HSE06 and 0.8 in r²SCAN, and up to 1.1 and 1.7 too low (MgO), and seven faces' affinities 0.3 and 0.4 eV off on average, and up to 0.9 and 1.2; the surface energy is untested."}, "notes": ["The band edges are the crystal's own, and leave out the face's states in the gap.", "The cut breaks 8.8 Cd–O (2.31 Å) bonds per nm², for the two new faces together.", "The slab is bare and stoichiometric. A learned potential (PET-OMat) chose its cut and starting positions, from which r²SCAN relaxed it, with its middle held. A reconstruction may have been missed.", "The values leave out spin–orbit coupling.", "The remaining notes are on the crystal's structure and ground state.", "The gap of an oxide of Zn, Cd, In or tetravalent Sn in r²SCAN is often half the real one."], "values": {"surface_energy_J_per_m2": 0.42, "ionisation_energy_eV": 5.63, "electron_affinity_eV": 4.72, "ionisation_energy_hse06_eV": 6.27, "electron_affinity_hse06_eV": 4.36, "gap_at_face_eV": 0.62, "filled_surface_states_above_valence_top_eV": 0.29, "tensile_surface_stress_averaged_over_directions_N_per_m": 0.3, "outer_atoms_move_out_from_slab_middle_A": {"O": -0.12}}, "structure": {"cell": {"a": 3.49, "c": 18.682}, "sites": [["Hg", "3a", 0, 0, 0], ["Cd", "3b", 0, 0, 0.5], ["O", "6c", 0, 0, 0.1057]], "relaxed_in": "r²SCAN", "starting_structure": "a calculated one from the Materials Project", "slab": {"atoms": 28, "thickness_A": 20.1, "surface_cell": {"a": 3.49, "b": 6.55, "gamma": 90.0}}}, "ground_state": {"method": "r²SCAN", "program": "dft", "energy_above_hull_meV_per_atom": 0, "magnetic_order": "none"}, "run_times": {"this_property": ["The learned potential PET-OMat, first guess at the structure, which DFT may not use (4 atoms): 10 s on 4 vCPUs (AMD EPYC).", "The learned potential PET-OMat, screening and relaxations of candidate slabs, 3 runs (at most 128 atoms): from 47 s (1 face) to 3.3 min (12 faces) on 16 vCPUs (AMD EPYC), summing to 5.2 min.", "r²SCAN relaxation in a fixed cell, 6 runs (cell with vacuum): from 14 s (24 atoms, 21 k-points, 4 steps) to 26 s (40 atoms, 16 k-points, 2 steps) on 16 vCPUs (AMD EPYC), summing to 1.9 min.", "r²SCAN single point, 6 runs (cell with vacuum): from 12 s (20 atoms, 45 k-points) to 29 s (40 atoms, 25 k-points) on 16 vCPUs (AMD EPYC), summing to 1.8 min.", "r²SCAN single point, 6 runs: from 9 s (4 atoms, 500 k-points) to 23 s (24 atoms, 15 k-points, cell with vacuum) on 4 vCPUs (AMD EPYC), summing to 97 s.", "r²SCAN single point with band energies, 3 runs (cell with vacuum): from 23 s (28 atoms, 45 k-points, bands at 28 k-points) to 53 s (40 atoms, 25 k-points, bands at 20 k-points) on 16 vCPUs (AMD EPYC), summing to 1.8 min.", "r²SCAN single point with band energies, 2 runs (4 atoms, bands at 1 k-point): 5 s (256 k-points) and 6 s (432 k-points) on 4 vCPUs (AMD EPYC).", "HSE06 single point (4 atoms, 256 k-points): 8 s on 16 vCPUs (AMD EPYC).", "HSE06 single point, 3 runs (cell with vacuum): from 32 s (20 atoms, 15 k-points) to 48 s (24 atoms, 15 k-points) on 16 vCPUs (AMD EPYC), summing to 2.0 min.", "Together these used 3.6 vCPU-hours.", "These runs were for 3 cuts of its faces together."]}}